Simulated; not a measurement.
{"formula": "Sc3Cu4Ge4", "space_group": "Immm", "property": "relaxed structure and formation energy", "method": {"name": "r²SCAN", "program": "dft", "known_error": "On alloys and other crystals with few anions or none in our tests, it missed measured formation enthalpies by 0.05 eV per atom and volumes by 1.5% on average."}, "notes": ["A learned potential took the relaxation's first steps, and DFT finished it. No distortion of lower symmetry was looked for, except any that an order of spins or orbitals brings, so the crystal may be unstable against one.", "The hull is built from a list of measured and predicted phases of these elements, in the same method. Most of those were relaxed by a learned potential and then loosely by DFT, which in a few left the potential's cell as it was.", "In our tests the cohesive energies of 22 transition metals missed by 0.4 eV per atom on average, and a compound carries its elements' errors in proportion.", "The states at the Fermi level are averaged over about 0.1 eV.", "A label such as Sc1 counts that element's sites, in the structure's order.", "The formation energy is relative to hcp Sc (ferromagnetic in r²SCAN, unlike the real metal; the moments lower it by about 40 meV per atom), fcc Cu and diamond Ge.", "Our list of phases has no other structure of this formula, so none was compared."], "values": {"formation_energy_eV_per_atom": -0.614, "energy_above_hull_meV_per_atom": 0, "cohesive_energy_eV_per_atom": 4.54, "band_gap_eV": 0.0, "states_at_fermi_level_per_eV_per_atom": 0.2, "unenhanced_sommerfeld_coefficient_mJ_per_K2_per_mol_of_atoms": 0.46, "density_g_per_cm3": 6.52, "volume_Å3_per_atom": 15.74, "magnetic_order": "none", "dimensions_of_bonding": 3, "is_polar": false, "nearest_neighbours_Å": {"Cu–Ge": 2.4, "Sc–Ge": 2.83}, "neighbours": {"Sc1": "6 Ge (4 at 2.83 and 2 at 2.88 Å), 8 Cu at 3.29 Å and 4 Sc at 3.67 Å", "Sc2": "6 Ge (2 at 2.88 and 4 at 2.91 Å), 6 Cu (4 at 2.89 and 2 at 2.95 Å) and 3 Sc (1 at 3.38 and 2 at 3.67 Å) [2 more Ge at 3.47 Å]", "Cu": "4 Ge (1 at 2.40, 2 at 2.44 and 1 at 2.48 Å), 1 Cu at 2.52 Å and 5 Sc (2 at 2.89, 1 at 2.95 and 2 at 3.29 Å) [2 more Cu at 2.98 Å]", "Ge1": "2 Cu at 2.40 Å, 1 Ge at 2.51 Å and 6 Sc (2 at 2.83 and 4 at 2.91 Å)", "Ge2": "6 Cu (4 at 2.44 and 2 at 2.48 Å) and 3 Sc at 2.88 Å"}, "lowest_mixture_of_other_formulas": [{"formula": "ScCuGe", "space_group": "P6_3mc", "share_of_atoms": 0.818, "formation_energy_eV_per_atom": -0.708, "structure_is_by_analogy": true}, {"formula": "Cu", "share_of_atoms": 0.091}, {"formula": "Ge", "share_of_atoms": 0.091}], "energy_above_that_mixture_meV_per_atom": -35}, "structure": {"cell": {"a": 4.002, "b": 6.508, "c": 13.293}, "sites": [["Sc", "2a", 0, 0, 0], ["Sc", "4j", 0.5, 0, 0.3727], ["Cu", "8l", 0, 0.3065, 0.3281], ["Ge", "4h", 0, 0.1932, 0.5], ["Ge", "4i", 0, 0, 0.217]], "relaxed_in": "r²SCAN", "before_relaxation": {"source": "a calculated one from the Materials Project", "space_group": "Immm", "cell": {"a": 4.041, "b": 6.537, "c": 13.388}, "sites": [["Sc", "2a", 0, 0, 0], ["Sc", "4j", 0.5, 0, 0.3729], ["Cu", "8l", 0, 0.3062, 0.3281], ["Ge", "4h", 0, 0.1934, 0.5], ["Ge", "4i", 0, 0, 0.2159]]}}, "notes_on_the_results": {"notes": ["The relaxed crystal is itself among the listed phases, one from the Materials Project, and the Materials Project or the COD lists a sample in its space group.", "No lower state came from starting with parallel spins."]}, "run_times": {"relaxation_and_ground_state": ["r²SCAN single point, 5 runs (11 atoms): from 11 s (192 k-points, light settings) to 67 s (192 k-points, spin-polarised, light settings) on 4 vCPUs, summing to 2.8 min.", "r²SCAN relaxation (11 atoms, 243 k-points, 5 steps): 19 s on 16 vCPUs (AMD EPYC).", "r²SCAN single point with band energies (11 atoms, 240 k-points, bands at 210 k-points): 16 s on 16 vCPUs (Intel Xeon).", "Together these used 21 vCPU-minutes."]}}